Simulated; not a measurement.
{"formula": "Ca2NiIr", "space_group": "R3m", "property": "Mössbauer parameters", "of": {"nucleus": "193Ir"}, "method": {"name": "r²SCAN+rVV10", "program": "dft", "known_error": "These runs use the DFT code's usual PAW data, as the ground state did."}, "notes": ["The hyperfine field rests on the calculated magnetic order, leaves out its orbital and dipolar parts, which can be as large, and isn't given as a value. It has hardly been tested at this nucleus, and may be several times off.", "Spin–orbit coupling is left out, which can move the gradients at and beside Ir. In our tests it moved some heavy elements' by next to nothing, and Bi's in Bi₂Se₃ by over half.", "The gradients are those of the magnetic state, whose order, uneven filling of the orbitals or slight distortion can give a site a gradient or an asymmetry that the structure's symmetry forbids."], "caution": "The crystal's structure or ground state is in some doubt; see the notes after the results.", "structure": {"cell": {"a": 4.081, "c": 22.028}, "sites": [["Ca", "3a", 0, 0, 0], ["Ca", "3a", 0, 0, 0.1667], ["Ni", "3a", 0, 0, 0.4165], ["Ir", "3a", 0, 0, 0.7502]], "relaxed_in": "r²SCAN+rVV10", "starting_structure": "a calculated one from the Alexandria database"}, "values": {"sites": {"Ir": {"isomer_shift_mm_per_s": 2.26, "quadrupole_splitting_mm_per_s": 1.39, "Vzz_1e21_V_per_m2": 8.98, "asymmetry": 0, "Vzz_axis": "along c", "contact_hyperfine_field_T": null}}}, "ground_state": {"method": "r²SCAN+rVV10", "program": "dft", "energy_above_hull_meV_per_atom": 96, "magnetic_order": "antiferromagnetic", "kind_of_order_is_decided_in_this_method": false}, "notes_on_the_results": {"notes": ["The parameters are for atoms at rest. Velocities are for the γ ray of 73 keV. The splitting has the sign of eQVzz, for the ground level's tabulated quadrupole moment Q of +751 mb (Stone, IAEA, INDC(NDS)-0833, 2021).", "At Ir the calculation gives a contact hyperfine field of size 5.6 T.", "By Löwdin's projections in the DFT code, Ir's d orbitals hold 8.27 electrons, and dxy + dx²−y² − (dxz + dyz)/2 − dz² is −0.24, with z along the axis of Vzz. These counts move charge from anions to cations, so they compare only between sites with like neighbours, and to about 0.03 electron. A positive imbalance makes Vzz more positive, but uneven p orbitals, which aren't counted, often outweigh it.", "The isomer shift is against Ir metal, from the density at the nucleus by a straight line that is fitted to the measured shifts of 7 sites. So few sites make the known error itself unsure, and five of them are complex ions, which we calculated in salts of our own choice.", "The remaining notes are on the crystal's structure and ground state.", "The magnetic order is undecided, since the lowest states are too close to rank with confidence. DFT often gives a metal weak moments that the real one lacks, so this one's may not be real."]}, "run_times": {"this_property": ["r²SCAN+rVV10 single point with electric field gradients (8 atoms, 2,000 k-points, spin-polarised): 80 s on 16 vCPUs (Intel Xeon).", "r²SCAN+rVV10 single point with electric field gradients on a coarser k-mesh as a check (8 atoms, 1,024 k-points, spin-polarised): 2.7 min on 4 vCPUs (Intel Xeon).", "r²SCAN+rVV10 single point (8 atoms, 1,024 k-points, spin-polarised): 87 s on 16 vCPUs (Intel Xeon).", "Together these used 55 vCPU-minutes."]}}